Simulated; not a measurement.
{"formula": "Ba3W2O9", "space_group": "R-3m", "property": "point defect", "of": {"defect": "O vacancy", "site": ["O", "18h", 0.1584, 0.8416, 0.5624]}, "method": {"name": "r²SCAN supercell at one k-point, searched from several starting structures in PBEsol, corrected for its size, and set against HSE06's band edges", "program": "VASP 6.6.1, with our DFT code for the band edges and the permittivity, and pydefect 0.10.1 for the correction", "known_error": "Seven anion vacancies' levels were 0.6 eV from measured ones on average; formation energies were 0.5 eV off for Schottky and Frenkel pairs, nearly all in halides, and a like calculation of neutral oxygen vacancies was 0.8 eV off."}, "notes": ["Charges from +2 to 0 were calculated, in a supercell of 56 atoms whose images lie 9.6 Å apart. There, at one mean-value k-point, away from Γ, VASP relaxed six defect structures with PBEsol, and then, with r²SCAN, the best at each charge that the defect held. A relaxation stops, often at its first step in the second functional, once it is predicted to gain under 4 meV more in the first or 8 meV in the second, and that gain is counted. One that runs out of steps may have up to 50 meV left. The size correction (after Kumagai and Oba) uses a static permittivity taken as 20 to over 200 by axis. In our DFT code's perturbation theory with r²SCAN a polar vibration is imaginary, at 73i cm⁻¹, so the crystal has no static permittivity of its own, and that vibration is taken as real and very soft. Of two sites it is on the one that is lowest at a charge of +2, by 0.11 eV in PBEsol. Its other charges were started only there, and on another site its levels may differ.", "The remaining notes are on the crystal's structure and ground state.", "In a wide-gap oxide of Ti, V, Nb, Ta, Mo or W, the gap in r²SCAN is typically 0 to 15% below the measured edge of absorption, by our tests."], "caution": "Some of these results are doubtful; see the notes after them.", "structure": {"cell": {"a": 5.742, "c": 20.9}, "sites": [["Ba", "3a", 0, 0, 0], ["Ba", "6c", 0, 0, 0.2122], ["W", "6c", 0, 0, 0.3944], ["O", "9e", 0.5, 0, 0], ["O", "18h", 0.1584, 0.8416, 0.5624]], "relaxed_in": "r²SCAN", "starting_structure": "a calculated one from the Open Quantum Materials Database"}, "values": {"host_band_gap_eV": 4.13, "stable_charges": [2, 1, 0], "further_charges_may_be_stable": true, "transition_levels": [{"charges": "+2/+1", "above_valence_band_eV": 3.46, "below_conduction_band_eV": 0.67, "kind": "electron localised at the defect"}, {"charges": "+1/0", "above_valence_band_eV": null, "below_conduction_band_eV": null}], "formation_energy_with_fermi_level_at_valence_band_top_eV": {"+2": -5.35, "+1": -1.89, "0": 2.12}, "formation_energy_with_fermi_level_in_mid_gap_eV": -1.22, "growth_for_these_energies": {"favours_the_defect": "most", "chemical_potentials_from_elements_at_0_K_eV": {"O": -3.65}, "in_equilibrium_with": ["elemental W", "solid Ba₂WO₅ from the Materials Project"]}, "opposite_growth": {"chemical_potentials_from_elements_at_0_K_eV": {"O": -1.1}, "in_equilibrium_with": ["O₂ gas at 1000 K and 1 bar"], "adds_to_formation_energy_eV": 2.55}, "unpaired_electrons": {"+2": 0, "+1": 1, "0": 0}, "capture_of_a_carrier": {"charge_before": 1, "captures": "hole", "zero_phonon_line_eV": 3.46, "relaxation_energy_eV": 1.31, "mean_phonon_energy_meV": 62, "huang_rhys_factor": 21.2, "classical_barrier_to_nonradiative_capture_eV": 0.88, "emission_peak_if_radiative_eV": 2.15, "emission_width_at_300_K_eV": 0.73}}, "ground_state": {"method": "r²SCAN", "program": "our DFT code", "energy_above_hull_meV_per_atom": 0, "magnetic_order": "none"}, "notes_on_the_results": {"notes": ["By its imaginary polar vibration the perfect crystal would distort at 0 K, and these numbers are for the undistorted form.", "Aligned by the mean electrostatic potential, HSE06's valence-band top lies 0.73 eV below r²SCAN's, and its conduction-band bottom 0.35 eV above r²SCAN's, whose gap is 3.04 eV with the supercell's settings. These values leave out spin–orbit coupling, which narrows the ground state's gap by 0.07 eV. Unless it is said below, a deep level stays put while those edges move, so its depth changes by that edge's shift.", "At the level (+2/+1) the electron is localised on a single W (one with 5 O neighbours). Its energy is taken from the orbital that it fills, in the distorted cell with that orbital empty, since r²SCAN would spread it out, and moves with the conduction-band bottom from r²SCAN to HSE06. The level (+1/0) isn't settled, since if the localised electron comes out too deep, it comes out too near the conduction band. The crossing (+2/0) doesn't depend on that, and lies 3.73 eV above the valence-band top.", "At a charge of +2, its nearest W (at first 1.82 Å away) moves about 0.25 Å outwards. At a charge of 0, its nearest W (at first 1.82 Å away) moves about 0.15 Å outwards. At a charge of +1 the defect has the localised electron. 62% of its orbital is on one W, with 11% on one O nearby. The W's 5 bonds to O, of 1.80 to 1.97 Å, change by between −0.01 and +0.23 Å.", "At a charge of +1 the defect can capture a hole from the valence-band top, which frees 3.46 eV. The atoms then move, by 3.0 amu^½ Å in mass-weighted distance, and give 1.31 eV to phonons, so the emission peaks at 2.15 eV. Of that relaxation, 0.44 eV is the correction for the cell's size, mostly for the ions' polarisation beyond it. The motion and its forces are only those within the cell. By the forces that set off that motion, the phonons' mean energy is 62 meV, and so the Huang–Rhys factor is 21. That makes the band 0.67 eV wide at half its height in the cold, and 0.73 eV at 300 K. The two states' parabolas cross 0.88 eV up, which is the classical barrier to capture without light. Any error in HSE06's gap passes into these energies. Stiff modes rule the phonons' mean energy, so the Huang–Rhys factor is a lower bound. In our tests in GaN, this method's emission peaks were 0.15 to 0.9 eV too low.", "No run was made at a negative charge, since the search stops where PBEsol shows no level of the defect's own for more electrons, so such a state isn't ruled out.", "Whether the perfect crystal traps an electron as deeply isn't known.", "These numbers aren't settled, and are only for information. Counted from the valence-band top, the runs put the level (+1/0) at 4.00 eV.", "O₂ is taken as no richer than at 1000 K and 1 bar, and all else is at 0 K. With the Fermi level less than 2.67 eV above the valence-band top its energy is below zero, so it would form until it had pushed the Fermi level back.", "The charge +1 is stable by only 0.27 eV, which is within this method's error, so it may not be stable at all. In such a compound of W, HSE06's gap may be too wide as well as too narrow, and the levels' depths err with it. The edges' error also passes into the formation energies of charged states, and of those with a shallow or localised carrier."]}, "run_times": {"this_property": ["Our DFT code, r²SCAN single point (14 atoms, 4×4×4 k-mesh): 9 s on 4 vCPUs (Intel Xeon).", "Our DFT code, HSE06 single point with band energies (14 atoms, 36 k-points, bands at 2 k-points): 34 s on 16 vCPUs (Intel Xeon).", "Our DFT code, r²SCAN single point with band energies (14 atoms, 108 k-points, bands at 4 k-points): 11 s on 4 vCPUs (Intel Xeon).", "Our DFT code, r²SCAN DFPT Γ-point phonons, permittivity and Born charges with their ground state (14 atoms, 4×4×4 k-mesh, further k-points of its own for the field's response): 25 s on 16 vCPUs (AMD EPYC).", "pydefect, finite-size charge corrections, 10 runs: 2 to 7 s each on 4 vCPUs, summing to 27 s.", "Its runs, timed or not, include those on the perfect crystal, and any on an element, but not those behind its hull of competing phases."]}}